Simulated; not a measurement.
{"formula": "Nb3VRu4", "space_group": "P4/mmm", "property": "relaxed structure and formation energy", "method": {"name": "r²SCAN", "program": "dft", "known_error": "On alloys and other crystals with few anions or none in our tests, it missed measured formation enthalpies by 0.05 eV per atom and volumes by 1.5% on average. Its competing phases and elements may have used any of our builds. Put on one zero, their energies agreed within 0.13 meV per atom in nine of ten, but about one magnetic run in fifty ended in another state."}, "notes": ["A learned potential took the relaxation's first steps, and DFT finished it. No distortion of lower symmetry was looked for, except any that an order of spins or orbitals brings, so the crystal may be unstable against one.", "The hull is built from a list of measured and predicted phases of these elements, in the same method. Most of those were relaxed by a learned potential and then loosely by DFT, which in a few left the potential's cell as it was.", "In our tests the cohesive energies of 22 transition metals missed by 0.4 eV per atom on average, and a compound carries its elements' errors in proportion.", "The states at the Fermi level are averaged over about 0.1 eV.", "A label such as Nb1 counts that element's sites, in the structure's order.", "The formation energy is relative to bcc Nb, bcc V and hcp Ru.", "Our list of phases has no other structure of this formula, so none was compared."], "structure": {"cell": {"a": 2.995, "c": 13.566}, "sites": [["Nb", "1a", 0, 0, 0], ["Nb", "2g", 0, 0, 0.2564], ["V", "1b", 0, 0, 0.5], ["Ru", "2h", 0.5, 0.5, 0.1191], ["Ru", "2h", 0.5, 0.5, 0.3945]], "relaxed_in": "r²SCAN", "before_relaxation": {"source": "a calculated one from the Alexandria database", "space_group": "P4/mmm", "cell": {"a": 3.017, "c": 13.64}, "sites": [["Nb", "1a", 0, 0, 0], ["Nb", "2g", 0, 0, 0.257], ["V", "1b", 0, 0, 0.5], ["Ru", "2h", 0.5, 0.5, 0.1232], ["Ru", "2h", 0.5, 0.5, 0.3941]]}}, "values": {"formation_energy_eV_per_atom": -0.259, "energy_above_hull_meV_per_atom": 58, "cohesive_energy_eV_per_atom": 6.4, "band_gap_eV": 0.0, "states_at_fermi_level_per_eV_per_atom": 0.87, "unenhanced_sommerfeld_coefficient_mJ_per_K2_per_mol_of_atoms": 2.04, "density_g_per_cm3": 10.01, "volume_Å3_per_atom": 15.21, "magnetic_order": "none", "dimensions_of_bonding": 3, "is_polar": false, "nearest_neighbours_Å": {"V–Ru": 2.56, "Nb–Ru": 2.66}, "neighbours": {"Nb1": "8 Ru at 2.66 Å and 6 Nb (4 at 3.00 and 2 at 3.48 Å)", "Nb2": "8 Ru (4 at 2.82 and 4 at 2.83 Å), 5 Nb (4 at 3.00 and 1 at 3.48 Å) and 1 V at 3.31 Å", "V": "8 Ru at 2.56 Å, 4 V at 3.00 Å and 2 Nb at 3.31 Å", "Ru1": "8 Nb (4 at 2.66 and 4 at 2.82 Å) and 4 Ru at 3.00 Å", "Ru2": "4 V at 2.56 Å, 4 Nb at 2.83 Å and 5 Ru (1 at 2.86 and 4 at 3.00 Å)"}, "lowest_mixture_of_other_formulas": [{"formula": "NbRu", "space_group": "Immm", "share_of_atoms": 0.6, "formation_energy_eV_per_atom": -0.309, "structure_is_by_analogy": true}, {"formula": "Nb3Ru5", "space_group": "Pbam", "share_of_atoms": 0.2, "formation_energy_eV_per_atom": -0.292, "structure_is_from": "our own calculations"}, {"formula": "V5Ru3", "space_group": "Cmmm", "share_of_atoms": 0.2, "formation_energy_eV_per_atom": -0.367, "structure_is_from": "Alexandria"}], "energy_above_that_mixture_meV_per_atom": 58}, "notes_on_the_results": {"notes": ["No lower state came from starting with parallel or opposed spins."]}, "run_times": {"relaxation_and_ground_state": ["The learned potential PET-OMat, first guess at the structure, which DFT may not use (8 atoms): 10 s on 4 vCPUs (AMD EPYC).", "r²SCAN single point, 18 runs: from 4 s (8 atoms, 288 k-points, light settings) to 34 s (16 atoms, 144 k-points, spin-polarised, light settings) on 4 vCPUs (AMD EPYC), summing to 4.7 min.", "r²SCAN single point, 2 runs (16 atoms, 144 k-points, spin-polarised, light settings): 9 to 14 s each on 16 vCPUs (AMD EPYC).", "r²SCAN relaxation (8 atoms, 324 k-points, 5 steps): 8 s on 4 vCPUs (AMD EPYC).", "r²SCAN relaxation (8 atoms, 864 k-points, 4 steps): 14 s on 16 vCPUs (AMD EPYC).", "r²SCAN single point with band energies (8 atoms, 324 k-points, bands at 198 k-points): 23 s on 4 vCPUs (AMD EPYC).", "Together these used 31 vCPU-minutes."]}}